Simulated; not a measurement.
{"formula": "NaSmP2S6", "space_group": "P2_1/c", "property": "relaxed structure and ground state", "method": {"name": "r²SCANh", "program": "our DFT code", "in_general": "The crystal is relaxed with density functional theory in our DFT code, a plane-wave PAW code, using r²SCANh, a hybrid of r²SCAN with a tenth of exact exchange, with spin. DFT starts from a learned potential's guess (PET-MAD or PET-OMat) where that lies near the starting structure, and from the starting structure too where the guess goes far. A few collinear magnetic orders are tried wherever a moment survives, and the relaxation keeps the starting symmetry unless such an order lowers it. All this is at 0 K, for perfectly ordered crystals, without zero-point energy, spin–orbit coupling, a Hubbard U or long-range dispersion forces. Here r²SCAN relaxes each crystal first and searches its magnetic orders. r²SCANh then relaxes it again on a coarser k-mesh, and its energy is corrected to the usual mesh by the change that r²SCAN shows between the two. That leaves an error of about 2 meV per atom in an insulator, and up to 20 in a metal. Where both functionals give a crystal no moments and a gap of over 0.15 eV, and r²SCAN shows that the coarser mesh displaces its structure, that is corrected in the same way.", "caveats": ["Sm's empty 4f level may really lie below the conduction band, and narrow the gap.", "Holding 4f in the core can leave false steps in formation energy against La and Lu, which keep it in the valence. We haven't measured them in r²SCANh. A frozen 4f shell overstates the lanthanides' contraction. In our r²SCAN tests against measured cells, insulators' volumes were typically 2% too large with Pr or Nd and 1 to 2% too small with Dy to Tm, against 0.5% too large with Y, La or Lu.", "Our PAW files hold the 4f electrons of Sm in the core, as those of a trivalent ion, so its 4f moments and levels are left out unless a method treats that shell by name."]}, "notes": ["Sm is calculated as trivalent, with its 4f electrons held in the core, so their moment and levels are left out. Its PAW file is pslibrary's, regenerated by Quantum ESPRESSO 7.5's atomic code with an added f projector that was set by agreement with VASP."], "structure": {"cell": {"a": 11.717, "b": 7.349, "c": 11.117, "beta": 111.63}, "sites": [["Na", "4e", 0.1424, 0.1111, 0.3763], ["Sm", "4e", 0.3473, 0.6108, 0.5897], ["P", "4e", 0.193, 0.6146, 0.2455], ["P", "4e", 0.3243, 0.1028, 0.7483], ["S", "4e", 0.0875, 0.5057, 0.3314], ["S", "4e", 0.1219, 0.6987, 0.061], ["S", "4e", 0.2191, 0.2042, 0.1312], ["S", "4e", 0.305, 0.6867, 0.8522], ["S", "4e", 0.4065, 0.1861, 0.9344], ["S", "4e", 0.449, 0.5206, 0.1869]], "relaxed_in": "r²SCANh", "starting_structure": "a measured one from the Crystallography Open Database", "before_relaxation": {"space_group": "P2_1/c", "cell": {"a": 11.579, "b": 7.299, "c": 11.072, "beta": 111.3}, "sites": [["Na", "4e", 0.1397, 0.109, 0.3791], ["Sm", "4e", 0.3461, 0.6099, 0.5906], ["P", "4e", 0.1927, 0.6145, 0.2493], ["P", "4e", 0.3232, 0.1036, 0.7495], ["S", "4e", 0.0879, 0.5068, 0.3385], ["S", "4e", 0.1191, 0.7004, 0.0651], ["S", "4e", 0.216, 0.2029, 0.1333], ["S", "4e", 0.307, 0.6853, 0.8547], ["S", "4e", 0.407, 0.1877, 0.9356], ["S", "4e", 0.4491, 0.5197, 0.1857]]}}, "values": {"volume_Å3_per_atom": 22.25, "density_g_per_cm3": 3.19, "band_gap_eV": 3.79, "least_direct_gap_eV": 3.89, "magnetic_order_without_4f_moments": "none"}, "measured": ["Measured at an unlisted temperature: a = 11.579 Å, b = 7.299 Å, c = 11.072 Å and β = 111.30° (Goh et al., Journal of Solid State Chemistry 160, 195, 2001; COD 1526110). The relaxed volume is 2.1% larger. In the measured cell, the relaxed fractional coordinates put every atom within 0.08 Å of its measured place."], "notes_on_the_results": {"notes": ["Relaxed NaSmP₂S₆: space group P2_1/c, 40 atoms in the primitive cell, 22.25 Å³ per atom, 3.19 g/cm³", "Neighbours: Na has 8 S at 2.93 to 3.48 Å [1 more S at 4.08 Å]. Sm has 9 S at 2.89 to 3.42 Å. P1 and P2 have 3 S at 1.99 to 2.04 Å and 1 P at 2.21 Å. S1 has 1 P at 1.99 Å, 2 Na at 2.93 and 2.97 Å and 1 Sm at 3.42 Å. S2 and S3 have 1 P at 2.01 Å, 1 Sm at 2.89 to 2.90 Å and 2 Na at 2.97 to 3.48 Å. S4 and S5 have 1 P at 2.03 Å, 2 Sm at 2.91 to 3.18 Å and 1 Na at 2.98 to 3.28 Å. S6 has 1 P at 2.04 Å and 2 Sm at 2.90 and 3.00 Å. The shortest Sm–P distance is 3.56 Å and Na–P 3.64 Å.", "Formation energy: −1.127 eV per atom, from bcc Na (space group Im-3m), rhombohedral Sm (space group R-3m), black P (space group Cmce; measured enthalpies usually start from red P or else from white P, which lies higher) and orthorhombic S₈ (space group Fddd).", "Holding 4f in the core can leave false steps in formation energy against La and Lu, which keep it in the valence. We haven't measured them in r²SCANh. A frozen 4f shell overstates the lanthanides' contraction. In our r²SCAN tests against measured cells, insulators' volumes were typically 2% too large with Pr or Nd and 1 to 2% too small with Dy to Tm, against 0.5% too large with Y, La or Lu. Sm's empty 4f level may really lie below the conduction band, and narrow the gap.", "Magnetism: no moments. Sm's 4f moment is left out, since its 4f electrons are held in the core.", "r²SCAN had relaxed the crystal to 22.29 Å³ per atom.", "Band gap (r²SCANh): 3.79 eV, indirect, from a point near k = (0.3, 0.28, −0.37) to a point near k = (0.04, 0, −0.4). At their nearest, the two edges' k-points lie 0.29 Å⁻¹ apart. The least direct gap is 3.89 eV, at Γ. On this structure r²SCAN's gap is 3.17 eV, and its least direct gap is 3.25 eV. Here k is in the reciprocal axes of the conventional cell."]}, "run_times": {"this_calculation": ["The learned potential PET-OMat, first guess at the structure, which DFT may not use (40 atoms): 16 s on 4 vCPUs (AMD EPYC).", "Our DFT code, r²SCAN single point, 3 runs (40 atoms): from 12 s (12 k-points, spin-polarised) to 14 s (48 k-points) on 16 vCPUs (AMD EPYC), summing to 38 s.", "Our DFT code, r²SCAN single point (40 atoms, 9 k-points): 25 s on 4 vCPUs (Intel Xeon).", "Our DFT code, r²SCAN relaxation (40 atoms, 12 k-points, 9 steps): 21 s on 16 vCPUs (AMD EPYC).", "Our DFT code, r²SCANh relaxation (40 atoms, 9 k-points, 5 steps): 11 min on 32 vCPUs (Intel Xeon).", "Our DFT code, r²SCAN single point with band energies, 3 runs (40 atoms, 12 k-points): from 32 s (bands at 51 k-points) to 95 s (bands at 40 k-points) on 16 vCPUs (Intel Xeon), summing to 3.2 min.", "Our DFT code, r²SCANh single point with band energies (40 atoms, 9 k-points, bands at 4 k-points): 3.5 min on 32 vCPUs (Intel Xeon).", "Together these used 8.7 vCPU-hours."]}}